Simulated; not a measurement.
{"formula": "La5Ag5Zn2", "space_group": "C2/m", "property": "optical response and colour of a metal", "method": {"name": "r²SCAN", "program": "dft", "known_error": "In our tests on 21 metals, its reflectance near 633 nm missed the measured one by 4 percentage points in the median, but by 19 to 28 in copper, TiN and AuAl₂, and in an earlier test by 38 in VN."}, "notes": ["The spectrum is that of independent particles, without local fields or spin–orbit coupling. The free electrons' damping isn't calculated, but taken as 0.1 eV. The transitions between bands are smeared by 0.1 eV, and their lifetimes, which would smooth peaks and dips, are left out.", "A reflectance is a flat surface's at normal incidence, and the colour is that of its mirror reflection in daylight. They and ε are means over polarisations. The film is free-standing and has that mean ε, and the sunlight is AM1.5G. The sphere is far smaller than the wavelength, and a value for a range is a mean over photon energy.", "r²SCAN puts the filled d bands of Ag too high, so any transitions from them begin too low, in a true metal by some tenths of an eV. r²SCAN misplaces the f levels of La, so the transitions from or to them are unreliable.", "The lowest plasmon is taken as the first energy at which ε₁ rises through zero with an ε₂ under 2, or under 5 if that zero is sharp. The strongest peak of energy loss can lie far higher. Over 8 eV ε₁ often grazes zero, so the plasmon can be many eV wide, and another zero could have counted. Its energy hasn't been tested against measurement."], "values": {"unscreened_plasma_energy_of_free_electrons_eV": 2.55, "least_unscreened_plasma_energy_over_polarisations_eV": 1.98, "polarisation_of_plasmon_and_onset": "in the direction in which the crystal conducts best", "lowest_plasmon_eV": 11.18, "interband_onset_eV": null, "reflectance_percent": {"450 nm": 49, "550 nm": 61, "633 nm": 67, "650 nm": 69}, "permittivity_at_633_nm": {"ε1": -10, "ε2": 12}, "interband_ε2": {"0.5 eV": 100, "0.75 eV": 64, "1 eV": 44, "1.25 eV": 29, "1.5 eV": 22, "2 eV": 11, "3 eV": 6.0, "5 eV": 4.9}, "plasmonic_quality_−ε1/ε2_at_633_nm": 0.89, "colour_CIELAB": {"L*": 82, "a*": 1, "b*": 11, "C*": 11}, "sunlight_absorbed_by_an_opaque_piece_percent": 35, "daylight_through_a_10_nm_film_percent": 39, "width_of_hyperbolic_range_eV": 0.0, "absorption_of_a_small_sphere_in_water_um2_per_um3": {"400 to 700 nm": 31, "700 to 1350 nm": 4.7}, "mean_interband_ε2_from_800_to_2500_nm": 47}, "structure": {"cell": {"a": 16.455, "b": 4.459, "c": 11.671, "beta": 132.24}, "sites": [["La", "2a", 0, 0, 0], ["La", "4i", 0.0979, 0, 0.4085], ["La", "4i", 0.2005, 0, 0.8152], ["Ag", "2d", 0, 0.5, 0.5], ["Ag", "4i", 0.2595, 0, 0.3375], ["Ag", "4i", 0.4357, 0, 0.1527], ["Zn", "4i", 0.3538, 0, 0.7369]], "relaxed_in": "r²SCAN", "starting_structure": "a calculated one from the Alexandria database"}, "ground_state": {"method": "r²SCAN", "program": "dft", "energy_above_hull_meV_per_atom": 52, "magnetic_order": "none"}, "notes_on_the_results": {"notes": ["The free electrons' plasma energy is 2.55 eV (3.1 along b, 2.4 at 54° from a and 2.0 at 11° from c). The plasmon is given for light polarised in the direction in which the crystal conducts best. That polarisation's ε₁ first rises through zero at 3.94 eV, but with an ε₂ of 4.9 that is too damped to count as a plasmon. With such a loss a zero counts only if its width is under a fifth of its energy, and this one's width is more than that energy. The lowest zero that is sharp, or has little loss, is the plasmon at 11.18 eV.", "Up to 8 eV, the mean ε₂ of the transitions between bands has a local peak of 6.5 at 5.5 eV. For light polarised in the direction in which the crystal conducts best, the ε₂ of the transitions between bands is already over 1 at 0.3 eV, the lowest energy that is looked at, so no onset is given. A clear window, in which it stays under 1 just above the plasmon, is looked for only where the plasmon lies under 5 eV.", "Between 0.5 and 5 eV, a small sphere of it in water absorbs with its most prominent peak at 4.30 eV, where its cross-section for each volume is 73 μm² per μm³ and ε is −2.1 + 4.7i for the polarisation that absorbs most. The sphere's plasmon needs ε₁ near −3.5 and a small ε₂.", "From 4.30 eV to 4.85 eV, ε₁ is negative for one polarisation and positive for another, and that is the widest of several such stretches. But to count as hyperbolic it has to be larger in size than ε₂ in both, and no such range is 0.05 eV wide. Within that stretch it comes nearest at 4.57 eV, where ε is −1.1 + 4.1i at 29° from c and 1.0 + 4.0i at 13° from a."]}, "run_times": {"this_property": ["r²SCAN single point with independent-particle optics (12 atoms, 192 k-points, 236 bands, k·p interpolation between the k-points): 5.4 min on 16 vCPUs (Intel Xeon)."]}}